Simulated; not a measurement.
{"formula": "Ag4Ni3Sb2O10", "space_group": "C2/m", "property": "orbital make-up of the electronic states", "method": {"name": "r²SCAN+U (U = 2.4 eV on Ni), with Löwdin's projections of the states", "program": "our DFT code", "known_error": "In our tests on eleven compounds of Cr to Ni, VASP's U, which acts on other orbitals than our DFT code's, gave the d states 1 to 9 points more of the valence edge, in one made the lowest empty state another band's, and moved the d states' centre up by up to 0.4 eV and the anion's p down by up to 0.6 in the five where those were compared, while another choice of orbitals often changes a share by 10 to 60% of itself."}, "notes": ["Our DFT code projects the states on free atoms' orbitals, made orthogonal by Löwdin's method, and our own script averages over energy, so counts and shares are approximate.", "A shell's centre is the mean energy of the middle 80% of its filled states, over all its element's atoms, and its marks are the means around their 10% and 90% points. Its count includes its share of the bonds, so a formally empty shell has one too.", "What a shell has below the lowest energy that is counted, as in the 2s bands of N, O and F, is left out, so its count can be short.", "Energies are from the valence-band top, and states are counted down to −12 eV, or −17 for Sb 5s. A shell may have gaps between its marks, so its centre is a mean and needn't be a level. Weight in a distant band can pull a mark far out, and the centre too.", "The U lowers the filled states of the shell that it acts on and raises the empty ones, so these figures depend on its size.", "The shares of the highest filled and the lowest empty state are means over any states that are degenerate with them. Those within 0.3 eV can differ, since a flatter band nearby can outweigh that state.", "These states are calculated without spin–orbit coupling, which would split Sb 5p.", "The remaining notes are on the crystal's structure and ground state.", "In our tests on oxides of divalent Mn or Ni, the gap in r²SCAN with a U was mostly too narrow, by up to 1.8 eV.", "r²SCAN+U can choose the wrong magnetic order, or give one to a crystal that really has none."], "caution": "Some of these results are doubtful; see the notes after them.", "structure": {"cell": {"a": 5.312, "b": 15.271, "c": 6.505, "beta": 105.9}, "sites": [["Ag", "4g", 0, 0.1002, 0], ["Ag", "4g", 0, 0.3019, 0], ["Ni", "2c", 0, 0, 0.5], ["Ni", "4h", 0, 0.1999, 0.5], ["Sb", "4h", 0, 0.3992, 0.5], ["O", "4i", 0.3996, 0, 0.6651], ["O", "8j", 0.1065, 0.3039, 0.334], ["O", "8j", 0.1238, 0.1, 0.3352]], "relaxed_in": "r²SCAN+U (U = 2.4 eV on Ni)", "starting_structure": "a guess, made by putting other elements into another crystal's structure, and relaxing or resizing it with learned potentials"}, "values": {"filled_shells": {"Ag 4d": {"electrons_per_atom": 9.7, "centre_eV": -2.98, "lower_mark_eV": -4.5, "upper_mark_eV": -1.5}, "Ni 3d": {"electrons_per_atom": 8.2, "centre_eV": -3.03, "lower_mark_eV": -5.8, "upper_mark_eV": -1.4}, "Sb 5s": {"electrons_per_atom": 0.7, "centre_eV": -9.02, "lower_mark_eV": -9.6, "upper_mark_eV": -6.0}, "Sb 5p": {"electrons_per_atom": 1.1, "centre_eV": -5.84, "lower_mark_eV": -6.8, "upper_mark_eV": -2.9}, "O 2p": {"electrons_per_atom": 5.1, "centre_eV": -3.87, "lower_mark_eV": -6.7, "upper_mark_eV": -1.3}}, "shares_within_0.3_eV_of_the_valence_band_top_percent": {"Ag 4d": 46, "O 2p": 38, "Ni 3d": 7, "the rest": 9}, "shares_within_0.3_eV_of_the_conduction_band_bottom_percent": {"O 2p": 16, "Ag 4d": 16, "Sb 5s": 10, "Ni 3d": 1, "the rest": 56}, "shares_of_the_highest_filled_state_percent": {"Ag 4d": 44, "O 2p": 41, "Ni 3d": 8, "the rest": 7}, "shares_of_the_lowest_empty_state_percent": {"Ag 4d": 17, "O 2p": 13, "Sb 5s": 10, "Ni 3d": 1, "the rest": 58}}, "ground_state": {"method": "r²SCAN+U", "program": "our DFT code", "energy_above_hull_meV_per_atom": 0, "magnetic_order": "antiferromagnetic"}, "notes_on_the_results": {"notes": ["The rest of the states lies in shells that aren't named, such as most elements' outer s, or in no orbital, as between the atoms. At the conduction-band bottom it is so large that the named shells are a poor description. Most metals' empty p shells aren't projected on, so their neighbours' counts and shares take in part of that weight."]}, "run_times": {"this_property": ["Our DFT code, r²SCAN+U single point with density of states (38 atoms, 48 k-points, 448-point k-mesh for the density of states, spin-polarised): 6.3 min on 16 vCPUs (AMD EPYC)."]}}